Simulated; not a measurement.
{"formula": "Sr2Co3", "space_group": "P-3m1", "property": "one free layer's structure and bands, and the energy to peel it off the crystal", "method": {"name": "r²SCAN+rVV10", "program": "dft", "known_error": "Layers with moments or a Hubbard U are all but untested against measurement, and in our tests of r²SCAN+rVV10 on others its exfoliation energies lay within the wide scatter of measurements for three crystals and 35% under the one measurement for a fourth, and of gapless layers only graphene has been compared, whose work function it put 0.3 eV too low."}, "notes": ["The layer's values leave out spin–orbit coupling.", "The free layer keeps the order of spins that it has within the crystal, though the crystal as a whole is antiferromagnetic, and no other was tried.", "r²SCAN can give a metal moments that the real one lacks, so the layer's may be false, and so may the bands that it has with them.", "The layer was relaxed with about 14 Å of vacuum between its images, keeping its symmetry, and wasn't tested for distortions or unstable vibrations. Its cell is converged to about 0.3% by its stress, with any steps made between relaxations in fixed cells.", "The space group and the ground state are the bulk crystal's, as are the sizes of the errors in the later notes, though their warnings about the method hold for the layer too.", "The remaining notes are on the crystal's structure and ground state.", "r²SCAN puts the magnetic metals Cr, Fe and Co too low in energy beside many of their compounds, so one that has been made can seem unstable, most of all where that element is among its competing phases.", "r²SCAN+rVV10 can give a metal moments that are too large, or that the real one lacks, and can choose the wrong order."], "caution": "Some of these results are doubtful; see the notes after them.", "structure": {"free_layer": {"layer_group_in_its_standard_setting": "p-3m1", "cell": {"a": 4.07, "b": 4.07, "gamma": 120.0}, "columns": ["element", "x", "y", "height_Å", "moment_within_its_sphere_μB"], "atoms": [["Sr", 0.3333, 0.6667, -2.503, -0.04], ["Sr", 0.6667, 0.3333, 2.503, -0.04], ["Co", 0.6667, 0.3333, -0.334, 1.77], ["Co", 0.0, 0.0, 0.0, 1.87], ["Co", 0.3333, 0.6667, 0.334, 1.77]], "relaxed_in": "r²SCAN+rVV10"}, "bulk_crystal": {"cell": {"a": 4.055, "c": 8.934}, "sites": [["Sr", "2d", "1/3", "2/3", 0.2858], ["Co", "1a", 0, 0, 0], ["Co", "2d", "1/3", "2/3", 0.9642]], "relaxed_in": "r²SCAN+rVV10", "starting_structure": "a calculated one from the Open Quantum Materials Database"}}, "values": {"exfoliation_energy_meV_per_Å2": 54.8, "exfoliation_energy_meV_per_atom": 156, "layer_band_gap_eV": 0.0, "layer_states_at_fermi_level_per_eV_per_atom": 0.63, "layer_work_function_eV": 2.95, "layer_magnetic_order": "ferromagnetic", "layer_net_moment_μB_per_formula_unit": 5.02, "layer_thickness_between_outermost_nuclei_Å": 5.01, "layer_strain_when_freed_percent": 0.4, "layer_spacing_in_the_crystal_Å": 8.93, "shortest_contact_between_layers_Å": 4.49}, "ground_state": {"method": "r²SCAN+rVV10", "program": "dft", "energy_above_hull_meV_per_atom": 106, "magnetic_order": "antiferromagnetic", "kind_of_order_is_decided_in_this_method": false}, "notes_on_the_results": {"notes": ["Those differ slightly, which adds to the error of any difference between the runs, and can by itself fail a check.", "The shortest contact between the crystal's layers is Sr–Sr, which may be partly a chemical bond, unlike those in the van der Waals crystals of our tests.", "The remaining notes are on the crystal's structure and ground state.", "The magnetic order is undecided, since the lowest states are too close to rank with confidence."]}, "run_times": {"this_property": ["r²SCAN+rVV10 single point, 4 runs (10 atoms, 784 k-points, spin-polarised): 28 s to 2.8 min each on 16 vCPUs (AMD EPYC), summing to 6.2 min.", "r²SCAN+rVV10 single point, 2 runs (5 atoms, 196 k-points, spin-polarised, cell with vacuum): 51 to 55 s each on 4 vCPUs (AMD EPYC).", "r²SCAN+rVV10 relaxation in a fixed cell, 3 runs (5 atoms, 196 k-points, spin-polarised, cell with vacuum): from 29 s to 52 s (both of those: 3 steps) on 16 vCPUs (AMD EPYC), summing to 2.0 min.", "r²SCAN+rVV10 single point with band energies (5 atoms, 196 k-points, bands at 115 k-points, spin-polarised, cell with vacuum): 32 s on 16 vCPUs (AMD EPYC).", "Together these used 2.5 vCPU-hours."]}}